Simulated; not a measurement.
{"film": "amorphous Ga–Zn oxide (Ga:Zn = 2:1)", "defect": "an oxygen vacancy", "method": "Plane-wave PAW DFT in VASP 6.6.1, with the potentials In_d, Ga_d_GW, Zn, O and H, at 450 eV, in a periodic amorphous cell of about 72 metal atoms, made self-consistent at the one k-point (¼, ¼, ¼). Each run begins with a rough one in PBEsol, which in a charged cell gives a BRMIX warning, as it starts from neutral atoms. Every run is a single point at a structure that r²SCAN relaxed in our DFT code, in a cell that a learned potential had quenched. A defect's structure is a minimum from a search about one site. It needn't be the lowest there, nor its charge the stable one. The cell has one defect for about 100 O, and a uniform background cancels any charge. Its O are matched to the perfect film's by the least movement, which also names any vacant site, and a distance from the defect is from the nearest of that site and its H. The O K edge is the absorption of X-rays by one O's 1s electron, in the dipole approximation, as the mean of three polarisations. The cell is made self-consistent, without spin, with a whole 1s electron or half of one taken from that O and from the cell, in the meta-GGA r²SCAN or LAK. With that density held, the empty levels are found at four special k-points. A line's energy is its level, plus the cost in total energy of the whole hole in the same functional, plus one constant for each method, which puts crystalline ZnO's highest peak at 537.6 eV, the median of seven published spectra, which span 1.1 eV. Lines are Gaussians, 1 eV wide at half height, and there are no vibrations or excitations of a second electron. Everything is for 528 to 548 eV. The edge is where the cross-section first reaches 0.25 Mb, the mean energy is weighted by it, and a peak is a maximum that stands out by 3% of the highest. An initial-state shift is the depth of r²SCAN's 1s level with no hole, less the mean in the perfect cell. For that, the levels of the half of the atoms that lie furthest from the defect are aligned with the perfect cell's. The O is the hydroxyl's, or at a vacancy the one within 4 Å whose level the vacancy changes most, up or down. It's compared with the O at the same site of the perfect film. A film's spectrum would be the mean over all its O. The initial-state shifts aren't corrected for the charged defect's periodic images or background. In, Ga and Zn count as bonded to O within 2.65, 2.35 and 2.5 Å, and to H within 2.45, 2.2 and 2.25, and H to O within 1.3.", "film's_making": "The film is modelled by 8 cubic, periodic and stoichiometric cells of 168 atoms, with no surface and no hydrogen of their own. A learned potential cooled each from a melt, at 10 K/ps from 1,900 to 700 K, at no pressure. r²SCAN relaxed the cells to zero pressure, though a cube keeps a shear stress of about 1 GPa, and aged them: it put a vacancy (neutral, and +2) or a proton at each O, or a hydride beside each metal atom, relaxed, undid that and relaxed again, and kept any form that was over 0.04 eV lower with no O–O or metal–metal bond. A wider search can still find lower ones. A sputtered or ALD film isn't made so, and its structure may differ.", "known_errors": "At three sites in r²SCAN with a whole hole, a 3×3×3 mesh in place of the four k-points changed the cross-section by 1% on average, and moved the edge and peaks by at most 0.1 eV, though a faint peak can come or go. No larger cell was tried, and no second code has repeated a spectrum.", "lab_check": "Six measured peaks of crystalline β-Ga₂O₃, In₂O₃ and Mg(OH)₂ were compared with our nearest ones. On the scale that we had fixed beforehand, from the highest peaks of ZnO and MgO, r²SCAN's with a whole hole were 1.0 eV off on average, or 30% of the peaks' spacing, which misses our bar of 15%. That matched different peaks of MgO, so after seeing the spectra we set the scale here on ZnO alone. On it the miss is 0.5 eV (15%) with a whole hole in either functional, which is no fresh test. Half a hole does as well on the oxides, but gives no separate first peak in the hydroxide. The heights weren't checked, and we found no measured spectrum of a film like these or of a defect.", "series": "O K edges: oxygen vacancies in amorphous Ga–Zn oxide (Ga:Zn = 2:1)", "cell": {"name": "cell 2, site 156", "atoms_with_no_defect": "Ga48 Zn24 O96", "side_Å": 12.77, "film's_density_g/cm³": 5.08}, "charge": "+2", "metals_about_the_vacant_site_in_the_perfect_film": "Ga3", "atoms_within_4_Å_of_the_defect_or_described_below,_by_their_numbers_in_this_cell,_xyz_in_Å": "the vacant site: 0.00 0.00 0.00; O 150: 1.56 -0.15 -0.44; Ga 5: 1.32 -0.53 1.42; O 152: -0.87 -1.89 -0.74; Ga 38: 0.73 -1.42 -1.56; O 139: -0.31 -0.91 2.23; Ga 37: -2.31 -0.69 -0.33; O 79: -0.41 2.16 1.71; O 96: -2.88 0.50 1.00; O 76: 1.23 2.44 -1.53; Zn 56: 0.12 3.13 -0.01; Ga 16: 2.58 1.19 -1.34; O 147: -2.55 0.30 -1.84; O 80: 0.79 -0.53 -3.14; O 125: 2.10 0.86 2.38; O 130: 2.42 -1.95 1.46; Ga 44: -2.09 1.73 2.19; O 131: -1.81 3.00 -0.58; Ga 39: -1.61 -2.22 2.28; O 100: -2.85 -2.22 0.76; Ga 12: 1.12 2.40 2.70; Ga 26: -2.32 2.14 -2.14; O 122: 1.86 -2.93 -1.60; Ga 2: -1.57 -3.63 -0.17", "O": "atom 152", "is": "the most changed O within 4 Å", "neighbours_(and_how_many_O_each_metal_has)": "Ga at 1.85 Å (4 O), Ga at 1.92 Å (4 O), Ga at 1.96 Å (5 O)", "from_the_defect_Å": 2.21, "in_the_perfect_film": "Ga at 1.85 Å (5 O), Ga at 1.94 Å (5 O), Ga at 1.97 Å (5 O)", "moved_from_there_Å": 0.35, "initial-state_shift_in_r²SCAN_eV": 1.08, "of_which_the_change_from_the_perfect_film_eV": 1.2, "absorption_in_the_perfect_film": {"cross-section_in_Mb_at_every_0.5_eV_from_528_eV": {"r²SCAN, whole hole": "0.00 0.00 0.00 0.00 0.00 0.00 0.01 0.04 0.11 0.25 0.58 1.06 1.25 1.15 0.97 0.82 0.70 0.65 0.60 0.55 0.51 0.52 0.65 0.72 0.65 0.61 0.58 0.59 0.63 0.66 0.63 0.54 0.48 0.47 0.44 0.42 0.37 0.32 0.31 0.30 0.29", "r²SCAN, half a hole": "0.00 0.00 0.00 0.00 0.00 0.01 0.03 0.07 0.12 0.23 0.47 0.78 1.01 1.11 1.09 1.00 0.93 0.85 0.76 0.66 0.59 0.64 0.75 0.78 0.78 0.74 0.72 0.74 0.77 0.81 0.77 0.65 0.62 0.62 0.61 0.55 0.45 0.40 0.39 0.37 0.36", "LAK, whole hole": "0.00 0.00 0.00 0.00 0.00 0.00 0.01 0.04 0.11 0.27 0.61 1.05 1.21 1.12 0.94 0.83 0.71 0.64 0.59 0.53 0.49 0.51 0.63 0.67 0.59 0.56 0.55 0.57 0.61 0.62 0.59 0.51 0.47 0.47 0.45 0.42 0.38 0.34 0.31 0.29 0.29"}, "peaks_in_eV_(and_Mb)": {"r²SCAN, whole hole": "534.0 (1.25), 539.4 (0.73), 542.6 (0.66)", "r²SCAN, half a hole": "534.6 (1.11), 539.9 (0.78), 542.6 (0.82)", "LAK, whole hole": "534.0 (1.21), 539.3 (0.68), 542.5 (0.62)"}, "edge_eV": {"r²SCAN, whole hole": 532.49, "r²SCAN, half a hole": 532.55, "LAK, whole hole": 532.46}, "mean_energy_eV": {"r²SCAN, whole hole": 538.94, "r²SCAN, half a hole": 539.37, "LAK, whole hole": 538.92}}, "absorption_with_the_defect": {"cross-section_in_Mb_at_every_0.5_eV_from_528_eV": {"r²SCAN, whole hole": "0.00 0.00 0.00 0.00 0.00 0.00 0.00 0.00 0.02 0.08 0.28 0.79 1.34 1.46 1.24 0.99 0.81 0.80 0.81 0.76 0.71 0.64 0.63 0.66 0.65 0.54 0.41 0.34 0.34 0.37 0.41 0.39 0.36 0.33 0.33 0.37 0.40 0.41 0.44 0.47 0.48", "r²SCAN, half a hole": "0.00 0.00 0.00 0.00 0.00 0.00 0.00 0.01 0.04 0.11 0.27 0.55 0.89 1.13 1.27 1.19 1.12 1.07 1.01 0.98 0.90 0.81 0.81 0.89 0.83 0.68 0.54 0.47 0.48 0.53 0.51 0.46 0.40 0.37 0.41 0.45 0.46 0.47 0.49 0.55 0.55", "LAK, whole hole": "0.00 0.00 0.00 0.00 0.00 0.00 0.00 0.01 0.03 0.10 0.35 0.90 1.38 1.39 1.15 0.93 0.79 0.80 0.79 0.70 0.65 0.61 0.62 0.65 0.62 0.51 0.39 0.33 0.32 0.36 0.39 0.37 0.34 0.32 0.33 0.36 0.39 0.41 0.45 0.46 0.47"}, "peaks_in_eV_(and_Mb)": {"r²SCAN, whole hole": "534.3 (1.48), 539.7 (0.67), 543.0 (0.41)", "r²SCAN, half a hole": "535.0 (1.27), 539.5 (0.89), 542.6 (0.53)", "LAK, whole hole": "534.2 (1.44), 543.0 (0.39)"}, "edge_eV": {"r²SCAN, whole hole": 532.95, "r²SCAN, half a hole": 532.96, "LAK, whole hole": 532.87}, "mean_energy_eV": {"r²SCAN, whole hole": 538.8, "r²SCAN, half a hole": 539.19, "LAK, whole hole": 538.74}}, "change_from_the_perfect_film_eV": {"edge": {"r²SCAN, whole hole": 0.46, "r²SCAN, half a hole": 0.41, "LAK, whole hole": 0.4}, "mean energy": {"r²SCAN, whole hole": -0.14, "r²SCAN, half a hole": -0.17, "LAK, whole hole": -0.17}}, "run_times": ["r²SCAN ground state, with core levels and field gradients, in VASP, 2 runs (167 to 168 atoms): 451 to 725 s each on 16 vCPUs (AMD EPYC, Intel Xeon).", "r²SCAN single point with a core hole, and its absorption at that density, in VASP, 2 runs (167 to 168 atoms): 1,581 to 1,590 s each on 16 vCPUs (AMD EPYC, Intel Xeon).", "r²SCAN single point with half a core hole, and its absorption at that density, in VASP, 2 runs (167 to 168 atoms): 3,280 to 3,570 s each on 16 vCPUs (AMD EPYC).", "LAK single point with a core hole, and its absorption at that density, in VASP, 2 runs (167 to 168 atoms): 1,489 to 1,822 s each on 16 vCPUs (AMD EPYC, Intel Xeon).", "LAK ground state, with core levels and field gradients, in VASP, 2 runs (167 to 168 atoms): 457 to 470 s each on 16 vCPUs (AMD EPYC)."]}